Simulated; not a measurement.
{"step": "SiI* → I* + Si*", "face": "ZrSi₂(021)", "about": "Part of a network of reactions for the thermal atomic layer deposition of ZrSi2 on itself. The slab was cut from the crystal at rev-vdW-DF2's lattice (a = 3.698, b = 14.789, c = 3.674 Å), and is 8.9 Å thick, with its lowest 56% of atoms held and Si outermost. In rev-vdW-DF2 it had the lowest surface energy, by only 2.8%, of 36 endings of 9 low-index faces that aren't polar, each in its smallest cell, at chemical potentials midway between those of the film's equilibria with its two neighbouring solids. In rev-vdW-DF2's tests of this slab with Cl, CO and an adatom, a finer k-mesh than the energies' moved an energy of adsorption by up to 0.02 eV (1.3%), a wider cell (where the site was the same) by 0.03 eV (2.3%), and more held layers by 0.10 eV (7.1%), where the percentages are of those energies' mean size. By rev-vdW-DF2's static energies this ending would take up more Si even at the film's Si-poor limit, so a lone fragment here binds to a face that would probably be partly covered.", "method": "Plane-wave PAW DFT in our DFT code. rev-vdW-DF2 made the structures and vibrations, from starts that learned potentials proposed, and r²SCAN+rVV10, optB88-vdW and RPBE are single points on those structures. optB88-vdW is close kin to rev-vdW-DF2, so their agreement shows little, and RPBE has no dispersion, so it binds large fragments too weakly. A star marks what is adsorbed. Each fragment is alone in its cell on a clean face, where a film that grows is crowded and rough. Energies are electronic, with no zero-point energy unless they say so. The slab is Zr18Si36, with its lowest 30 atoms held, in a cell of 0.92 nm² by 25 Å, with a dipole correction. Its k-mesh is 2×2 shifted for structures and 3×3 for energies, which are extrapolated from a Gaussian smearing of 0.2 eV. Each energy had a search for lower electronic states. rev-vdW-DF2's also tested for a magnet, and the other methods have spin only where it found one. Wavenumbers are with the slab held still, so by the reduced mass the stretch of a bond to one of its atoms is too low, by up to about half where that atom is much the lighter. Reactants and products are each at their lowest found, and apart, from runs that aren't among those timed here. Atoms count as bonded within 1.22 times the sum of their covalent radii plus 0.1 Å, and hollows of different stacking aren't told apart.", "search": "The learned potential PET-MAD began 18 scans and 40 guesses with the bonds half made, and refined the lowest, which it also tried at 24 other places. Another learned potential climbed from 32 copies of the lowest tops. DFT tried 2 of the lowest paths, and a lower one may exist. Moves between sites and conformers are taken to be faster than the step. One calculator jumped between all these structures, which is the likely cause of any warning on its trajectory's energy.", "known_errors": ["Against 15 barriers of small molecules on Ru, Rh, Ir and NiAl, derived from measurements (three are those of functionals that match molecular beams, one of them RPBE), the mean absolute error was 0.41 eV (46% of the mean size) in rev-vdW-DF2, 0.50 (55%) in r²SCAN+rVV10, 0.35 (39%) in optB88-vdW and 0.16 (18%) in RPBE. On average rev-vdW-DF2 put the 7 from the gas 0.56 eV (77%) too low, the 5 splittings on the surface 0.29 eV (31%) too low and the 3 recombinations 0.28 eV (22%) too high. In rev-vdW-DF2, 29 differences between them of over 0.2 eV (0.87 on average) were 58% off, and 86% had the right sign. So rev-vdW-DF2 missed our pass mark (0.2 eV and 25%, with differences under 50% off and 85% right in sign). RPBE met it. Trends between faces are barely tested. No measured case had a halogen, a precursor or a large ligand, or was on Mo or a silicide.", "A random 162 steps were searched again on PET-MAD alone, about three times as hard and from another seed. In rev-vdW-DF2 its top was over 0.1 eV lower (about 14% of a typical barrier) in 24, and that much higher in 11. Only 10 of the lower ones were converged saddles that lead to the products, and those were at most 0.5 eV lower.", "As a test of the program alone, VASP made r²SCAN+rVV10 single points on the same structures for 1099 steps of smaller fragments without spin. Its barriers differed from our DFT code's by a mean 0.004 eV (0.6% of their mean size), and by at most 0.03."], "outcome": "The top is a saddle that was converged on DFT's forces, with a negative curvature along its mode. DFT relaxations from its two sides gave the structures before and after it. Those could stop at 0.05 eV/Å, so either may be a shelf and no true minimum.", "top_above_the_reactants_eV": {"rev-vdW-DF2": 0.35, "r²SCAN+rVV10": 0.49, "optB88-vdW": 0.39, "RPBE": 0.64, "range": "0.29 eV, 62% of their mean size (0.14 eV without RPBE)"}, "reaction_energy_eV": {"rev-vdW-DF2": -0.54, "r²SCAN+rVV10": -0.59, "optB88-vdW": -0.57, "RPBE": -0.27, "range": "0.32 eV, 65% of their mean size (0.05 eV without RPBE)", "signs": "agree"}, "rates": {"about": "By transition-state theory, at kT/h over the highest in free energy of the top and the two sides, with no tunnelling, diffusion or count of equivalent paths. Where two fragments meet, a constant is per site, and is to be multiplied by both coverages. The adsorbate's atoms vibrate harmonically on a rigid slab, with imaginary modes and those under 50 cm⁻¹ raised to that, which understates the entropy of what is loosely bound.", "°C": [200, 300, 400], "forward": {"rev-vdW-DF2_zero_point_change_to_the_top_eV": -0.01, "rev-vdW-DF2_prefactor_over_the_top_at_300_°C_per_s": "1.8e+12", "log10_rate_constant_per_s": {"rev-vdW-DF2": [8.6, 9.3, 9.7], "r²SCAN+rVV10": [7.1, 8.1, 8.7], "optB88-vdW": [8.3, 9.0, 9.5], "RPBE": [5.6, 6.8, 7.6], "range": [3.0, 2.5, 2.1], "range_without_RPBE": [1.5, 1.2, 1.0]}}, "backward": {"rev-vdW-DF2_zero_point_change_to_the_top_eV": -0.01, "rev-vdW-DF2_prefactor_over_the_top_at_300_°C_per_s": "1.7e+12", "log10_rate_constant_per_s": {"rev-vdW-DF2": [2.8, 4.4, 5.6], "r²SCAN+rVV10": [0.8, 2.8, 4.2], "optB88-vdW": [2.1, 3.9, 5.1], "RPBE": [2.6, 4.3, 5.5], "range": [2.0, 1.6, 1.4], "range_without_RPBE": [2.0, 1.6, 1.4]}}}, "in_rev-vdW-DF2": {"apart": {"SiI*": "Si to 3 Si and 2 Zr", "I*": "I to 1 Si and 1 Zr", "Si*": "Si to 2 Si and 2 Zr"}, "along_the_path": {"before": {"eV_against_the_top_on_the_structures_mesh": -0.08, "parting_Si1–I2_Å": 2.7, "bonded": "Si to 3 Si and 2 Zr; I to 1 Zr"}, "top": {"eV_against_the_top_on_the_structures_mesh": 0.0, "parting_Si1–I2_Å": 3.42, "bonded": "Si to 3 Si and 3 Zr; I to 1 Si and 1 Zr"}, "after": {"eV_against_the_top_on_the_structures_mesh": -0.39, "parting_Si1–I2_Å": 4.29, "bonded": "Si to 3 Si and 3 Zr; I to 1 Si and 2 Zr"}}, "at_the_top": {"bonds_to_the_slab_Å": {"Si1–Si(s)": [2.37, 2.37, 2.53], "Si1–Zr(s)": [2.93, 2.96, 3.36], "I2–Zr(s)": [3.02], "I2–Si(s)": [3.08]}, "bader_charge_e": -0.56, "bader_charges_e": {"Si1": -0.13, "I2": -0.43}, "work_function_eV": {"clean": 4.95, "with_it": 4.99}, "d_band_centre_of_the_bonded_atoms_when_clean_eV": 1.3, "largest_move_of_a_slab_atom_Å": 0.23, "wavenumbers_cm-1": "25i 31 94 179 212 279", "structure_Å": "Si1 0.00 0.00 0.44; I2 -2.77 -1.37 1.91; Si(s) 0.06 -0.07 -2.09; Zr(s) 2.38 -1.61 -1.31; Zr(s) -0.50 2.50 -1.06; Zr(s) -2.52 -0.50 -0.98; Si(s) -0.24 -2.15 -0.52; Si(s) 1.90 1.10 -0.45; Si(s) -5.16 -0.98 0.02"}}, "run_times": ["a search for a fragment's poses with the learned potential PET-MAD (56 atoms): 80 s on 16 vCPUs (AMD EPYC).", "a search for a step's saddles with the learned potential PET-MAD (56 atoms): 1,028 s on 16 vCPUs (Intel Xeon).", "rev-vdW-DF2 search for a saddle and its ends in our DFT code, with the learned potential PET-MAD choosing the steps (56 atoms): 843 s on 16 vCPUs (Intel Xeon).", "rev-vdW-DF2 relaxation of a slab in our DFT code (54 atoms): 18 s on 16 vCPUs (AMD EPYC).", "rev-vdW-DF2 single point on a slab in our DFT code, with a search for lower electronic states, 3 runs (54 to 56 atoms): 11 to 116 s each on 16 vCPUs (AMD EPYC).", "r²SCAN+rVV10 single point on a slab in our DFT code, with a search for lower electronic states, 2 runs (54 to 56 atoms): 53 to 105 s each on 16 vCPUs (AMD EPYC, Intel Xeon).", "optB88-vdW single point on a slab in our DFT code, with a search for lower electronic states, 2 runs (54 to 56 atoms): 32 to 50 s each on 16 vCPUs (AMD EPYC, Intel Xeon).", "RPBE single point on a slab in our DFT code, with a search for lower electronic states, 2 runs (54 to 56 atoms): 16 to 18 s each on 16 vCPUs (AMD EPYC).", "searches for saddles and their ends with a learned potential, and not DFT (56 atoms): 14 s on one shared H100.", "rev-vdW-DF2 force constants of an adsorbate by finite differences in our DFT code (56 atoms): 60 s on 16 vCPUs (AMD EPYC)."]}